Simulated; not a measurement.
{"formula": "CsSbS2", "space_group": "P2_1/c", "property": "an insulator's quasiparticle gap, as photoemission measures it", "method": {"name": "G₀W₀, starting from the crystal as relaxed in r²SCAN+rVV10", "program": "dft", "settings": {"start": "PBE"}, "as_run": ["G₀W₀ from PBE, by the DFT code, on the structure that r²SCAN+rVV10 relaxed in the DFT code, with the screening's full dependence on frequency and without spin–orbit coupling or phonons."], "by_quantity": ["band gap, least direct gap: G₀W₀ from PBE"], "in_general": "One step of many-body perturbation theory corrects a starting functional's band edges for screened exchange and correlation. Excitons, phonons and spin–orbit coupling, which usually lower absorption edges, are left out. Started from r²SCAN it averaged 0.1 eV above 24 simple solids' measured gaps, and started from HSE06 0.3, scattering by 0.2. From r²SCAN, shallow filled d levels left gaps too narrow, by 1.4 eV in CuCl and 0.5 in ZnO, probably partly because our basis is incomplete. The DFT code calculates the quasiparticle levels. Our own scripts extrapolate them in plane waves and k-points, interpolate the corrections onto the crystal's denser bands, and for heavy atoms may estimate spin–orbit coupling from its effect in r²SCAN.", "caveats": ["One step of GW depends on its start. From PBE it usually leaves gaps too narrow, most with shallow filled d levels, or where it more than doubles PBE's gap."]}, "notes": ["G₀W₀ from PBE, by the DFT code, on the structure that r²SCAN+rVV10 relaxed in the DFT code, with the screening's full dependence on frequency and without spin–orbit coupling or phonons."], "caution": "Some of these results are doubtful; see the notes after them.", "values": {"band_gap_by_G₀W₀_from_PBE_in_eV": 2.92, "least_direct_gap_by_G₀W₀_from_PBE_in_eV": 3.11, "excess_of_the_least_direct_gap_over_the_band_gap_by_G₀W₀_from_PBE_in_eV": 0.19}, "structure": {"cell": {"a": 7.539, "b": 9.802, "c": 7.121, "beta": 102.32}, "sites": [["Cs", "4e", 0.1564, 0.0688, 0.2896], ["Sb", "4e", 0.4059, 0.6675, 0.3617], ["S", "4e", 0.1849, 0.7452, 0.547], ["S", "4e", 0.3174, 0.0655, 0.8019]], "relaxed_in": "r²SCAN+rVV10", "starting_structure": "a measured one from the Crystallography Open Database"}, "notes_on_the_results": {"notes": ["Band gap by G₀W₀: 2.92 eV, indirect, from a point near k = (0.05, 0, 0.34) to the zone-boundary point k = (0.5, 0, 0). The least direct gap is 3.11 eV, at the zone-boundary point k = (0.5, 0, 0). Here k is in the reciprocal axes of the conventional cell.", "In PBE, G₀W₀'s two edge states lie 1.82 eV apart. With bare exact exchange in place of PBE's exchange and correlation they would lie 8.0 eV apart, so screening takes back 5.1 eV. The quasiparticles' weights Z are 0.74 at the top and 0.78 at the bottom.", "Convergence: 16 k-points, with the screening and the empty bands cut off at 100 eV, give an unconverged 2.86 eV. Extrapolating the mesh, from 8 and 16 points, changes that by 0.00 eV. Extrapolating the basis, by runs with harder PAW files and cutoffs of up to 260 eV on a coarser mesh, and by a remainder that is fitted to higher cutoffs in small cells, changes it by +0.06 eV. An edge lies between the mesh's points, where the correction is interpolated. The numerical error is about ±0.05 eV, mostly from the basis.", "Spin–orbit coupling narrows r²SCAN's gap by 0.03 eV."], "on_the_method": {"caveats": ["An edge lies between the mesh's points, where the correction is interpolated. The numerical error is about ±0.05 eV, mostly from the basis."], "uncertainty_of_the_calculation": {"band gap": "0.05 eV"}}}, "run_times": {"this_calculation": ["G₀W₀@PBE quasiparticle energies with their ground state, 3 runs (16 atoms): from 6.2 min (2 k-points, 2,558 bands, 165 eV screening cutoff) to 18 min (16 k-points, 1,239 bands, 100 eV screening cutoff) on 16 vCPUs, summing to 32 min.", "G₀W₀@PBE quasiparticle energies with their ground state, 2 runs (16 atoms, 2 k-points): 2.5 min (1,239 bands, 100 eV screening cutoff) and 4.5 min (1,340 bands, 105 eV screening cutoff) on 4 vCPUs (AMD EPYC).", "G₀W₀@PBE quasiparticle energies with their ground state (16 atoms, 2 k-points, 4,978 bands, 260 eV screening cutoff): 13 min on 60 vCPUs (AMD EPYC).", "r²SCAN+rVV10 single point with band energies (16 atoms, 20 k-points, bands at 2 k-points): 10 s on 4 vCPUs (Intel Xeon).", "r²SCAN single point (16 atoms, 20 k-points): 7 s on 4 vCPUs (AMD EPYC).", "r²SCAN single point (16 atoms, 90 k-points): 12 s on 16 vCPUs (Intel Xeon).", "r²SCAN single point with band energies, 2 runs (16 atoms, 20 k-points): 7 s (bands at 61 k-points) and 12 s (bands at 66 k-points) on 16 vCPUs.", "r²SCAN single point with band energies, 2 runs (16 atoms, 20 k-points): 7 s (bands at 4 k-points) and 11 s (bands at 15 k-points) on 4 vCPUs (AMD EPYC).", "r²SCAN+SOC single point with band energies (16 atoms, 20 k-points, with a search for the band edges over many further k-points): 33 s on 16 vCPUs (Intel Xeon).", "Together these used 22 vCPU-hours."]}}